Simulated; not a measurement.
{"formula": "NiFeCrO4", "space_group": "P2_1", "property": "orbital make-up of the electronic states", "method": {"name": "r²SCAN+U (U = 2.4 eV on Ni, 2.5 eV on Fe and 1 eV on Cr), with Löwdin's projections of the states", "program": "our DFT code", "known_error": "In our tests on eleven compounds of Cr to Ni, VASP's U, which acts on other orbitals than our DFT code's, gave the d states 1 to 9 points more of the valence edge, in one made the lowest empty state another band's, and moved the d states' centre up by up to 0.4 eV and the anion's p down by up to 0.6 in the five where those were compared, while another choice of orbitals often changes a share by 10 to 60% of itself."}, "notes": ["Our DFT code projects the states on free atoms' orbitals, made orthogonal by Löwdin's method, and our own script averages over energy, so counts and shares are approximate.", "A shell's centre is the mean energy of the middle 80% of its filled states, over all its element's atoms, and its marks are the means around their 10% and 90% points. Its count includes its share of the bonds, so a formally empty shell has one too.", "What a shell has below the lowest energy that is counted, as in the 2s bands of N, O and F, is left out, so its count can be short.", "Energies are from the valence-band top, and states are counted down to −12 eV. A shell may have gaps between its marks, so its centre is a mean and needn't be a level. Weight in a distant band can pull a mark far out, and the centre too.", "The U lowers the filled states of the shell that it acts on and raises the empty ones, so these figures depend on its size.", "The shares of the highest filled and the lowest empty state are means over any states that are degenerate with them. Those within 0.3 eV can differ, since a flatter band nearby can outweigh that state.", "The rest of the states lies in shells that aren't named, such as most elements' outer s, or in no orbital, as between the atoms. Most metals' empty p shells aren't projected on, so their neighbours' counts and shares take in part of that weight.", "The remaining notes are on the crystal's structure and ground state.", "In our tests on oxides, the gap in r²SCAN with a U missed measured ones by 0.5 eV on average, and was about as often too wide as too narrow.", "r²SCAN+U can choose the wrong magnetic order, or give one to a crystal that really has none.", "With a U, an order of the d orbitals can distort a crystal far more than it really does."], "caution": "The crystal's structure or ground state is in some doubt; see the notes after the results.", "values": {"filled_shells": {"Ni 3d": {"electrons_per_atom": 8.1, "centre_eV": -3.54, "lower_mark_eV": -5.9, "upper_mark_eV": -1.4}, "Fe 3d": {"electrons_per_atom": 5.6, "centre_eV": -6.2, "lower_mark_eV": -7.6, "upper_mark_eV": -2.4}, "Cr 3d": {"electrons_per_atom": 4.1, "centre_eV": -2.22, "lower_mark_eV": -5.6, "upper_mark_eV": -0.3}, "O 2p": {"electrons_per_atom": 5.2, "centre_eV": -3.65, "lower_mark_eV": -6.1, "upper_mark_eV": -1.2}}, "shares_within_0.3_eV_of_the_valence_band_top_percent": {"O 2p": 43, "Cr 3d": 39, "Ni 3d": 10, "Fe 3d": 5, "the rest": 3}, "shares_within_0.3_eV_of_the_conduction_band_bottom_percent": {"Fe 3d": 88, "O 2p": 6, "Cr 3d": 4, "the rest": 2}, "shares_of_the_highest_filled_state_percent": {"O 2p": 51, "Cr 3d": 31, "Ni 3d": 8, "Fe 3d": 7, "the rest": 3}, "shares_of_the_lowest_empty_state_percent": {"Fe 3d": 83, "Cr 3d": 11, "O 2p": 4, "the rest": 2}, "other_spins_edge_below_the_valence_band_top_eV": 0.11, "other_spins_edge_above_the_conduction_band_bottom_eV": 0.54, "top_and_bottom_have_opposite_spins": true}, "structure": {"cell": {"a": 5.888, "b": 8.442, "c": 5.922, "beta": 91.72}, "sites": [["Ni", "2a", 0.2425, 0, 0.2378], ["Ni", "2a", 0.2427, 0.7507, 0.7428], ["Fe", "2a", 0.0003, 0.6258, 0.25], ["Fe", "2a", 0.2589, 0.3699, 0.4874], ["Cr", "2a", 0.2578, 0.3809, 0.9875], ["Cr", "2a", 0.5, 0.1257, 0.7516], ["O", "2a", 0.0249, 0.3636, 0.7328], ["O", "2a", 0.0249, 0.3874, 0.2263], ["O", "2a", 0.2485, 0.1303, 0.5158], ["O", "2a", 0.2481, 0.6171, 0.0153], ["O", "2a", 0.2605, 0.1456, 0.9773], ["O", "2a", 0.2616, 0.6105, 0.4756], ["O", "2a", 0.4874, 0.3627, 0.7461], ["O", "2a", 0.4872, 0.3884, 0.2396]], "relaxed_in": "r²SCAN+U (U = 2.4 eV on Ni, 2.5 eV on Fe and 1 eV on Cr)", "starting_structure": "a calculated one from the Open Quantum Materials Database"}, "ground_state": {"method": "r²SCAN+U", "program": "our DFT code", "energy_above_hull_meV_per_atom": 96, "magnetic_order": "ferrimagnetic", "kind_of_order_is_decided_in_this_method": false}, "notes_on_the_results": {"notes": ["The remaining notes are on the crystal's structure and ground state.", "The crystal's relaxation began in space group P4_122 with 28 atoms in the primitive cell, and didn't keep that symmetry.", "The crystal lies 96 meV per atom above another structure of this formula, one from our own calculations in space group Imma.", "The magnetic order is undecided, since the lowest states are too close to rank with confidence.", "The electrons with a U may settle in several states, and this is the lowest that a search found in this cell."]}, "run_times": {"this_property": ["Our DFT code, r²SCAN+U single point with density of states (28 atoms, 75 k-points, 700-point k-mesh for the density of states, spin-polarised): 12 min on 16 vCPUs (Intel Xeon)."]}}